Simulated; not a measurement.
{"formula": "RhPd15Bi4", "space_group": "P4/mmm", "property": "magnetic ground state among collinear orders", "method": {"name": "r²SCAN", "program": "dft", "known_error": "On metals with no moment on V to Ni or in an f shell in our tests, it told rightly whether a magnet has a net moment or is an antiferromagnet in 4 of 7, gave moments to 7 of 18 that have no magnetic order, and made weak magnets' moments several times too large. Its competing phases and elements may have used any of our builds. Put on one zero, their energies agreed within 0.13 meV per atom in nine of ten, but about one magnetic run in fifty ended in another state."}, "notes": ["The moments are spins alone, and a site's is that within a sphere whose radius is about 0.4 of its atom's shortest bond.", "A label such as Pd1 counts that element's sites, in the structure's order.", "The values with spin–orbit coupling rest on a further run, with no atom moved and the spins started along c. All the others leave it out.", "The magnetic orders were compared without spin–orbit coupling, which is strong on Rh, and can change which is lowest.", "r²SCAN can give a metal moments that are too large, or that the real one lacks, and can choose the wrong order."], "caution": "Some of these results are doubtful; see the notes after them.", "values": {"magnetic_order": "antiferromagnetic", "kind_of_order_is_decided_in_this_method": false, "net_moment_μB_per_formula_unit": 0.0, "site_moments_μB": {"Rh": [1.15, -1.15], "Pd1": [0.26, -0.26], "Pd5": [0.14, -0.14]}, "with_spin_orbit": {"sizes_of_spin_moments_μB": {"Rh": 1.13, "Pd": {"from": 0.0, "to": 0.24}}}, "without_it_on_the_same_k_points": {"sizes_of_spin_moments_μB": {"Rh": 1.13, "Pd": {"from": 0.0, "to": 0.25}}}, "list_of_orders": [{"order": "parallel spins", "energy_meV_per_magnetic_atom": 0}, {"order": "the ground state's order (spins opposed in none of the Rh–Rh pairs at 4.06 Å and all at 20.31 Å)", "energy_meV_per_magnetic_atom": 1.1}, {"order": "spins opposed in 1/4 of the Rh–Rh pairs at 4.06 Å and none at 20.31 Å", "energy_meV_per_magnetic_atom": 43}, {"order": "spins opposed in all of the Rh–Rh pairs at 4.06 Å and all at 20.31 Å", "energy_meV_per_magnetic_atom": 51}]}, "structure": {"cell": {"a": 4.061, "c": 20.307}, "sites": [["Rh", "1a", 0, 0, 0], ["Pd", "1c", 0.5, 0.5, 0], ["Pd", "2e", 0, 0.5, 0.5], ["Pd", "2h", 0.5, 0.5, 0.1983], ["Pd", "2h", 0.5, 0.5, 0.4], ["Pd", "4i", 0, 0.5, 0.0916], ["Pd", "4i", 0, 0.5, 0.2971], ["Bi", "2g", 0, 0, 0.1879], ["Bi", "2g", 0, 0, 0.3961]], "relaxed_in": "r²SCAN", "starting_structure": "a calculated one from the Alexandria database"}, "ground_state": {"method": "r²SCAN", "program": "dft", "energy_above_hull_meV_per_atom": 49}, "notes_on_the_results": {"notes": ["By their coarse meshes of k-points, the list's energies can be several meV off.", "The magnetic order is undecided, since the lowest states are too close to rank with confidence. One of them has a net moment of 1.8 μB per formula unit, and the values are for another. Spins are parallel out to 18.16 Å, and opposed in 1/7 of the Rh–Rh pairs at 20.30 Å and in half at 20.71 Å. The spins form alternating (001) layers, 20.3 Å apart.", "This is the lowest state found from eight collinear starts. The list's distances and energies, per Rh, are from rougher runs with fewer k-points, on the structure relaxed from parallel spins. With the full k-points, and relaxed only where that promised a gain, this state lies 0.4 meV per Rh below parallel spins. Relaxing this order promised next to no gain, so its structure is the one to which the parallel start relaxed. The list leaves out further states, from +57 up."]}}